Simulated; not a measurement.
{"formula": "BaCuMg2S4", "space_group": "Cmcm", "property": "Bader charges", "method": {"name": "r²SCAN, with Bader's analysis of the density", "program": "our DFT code", "known_error": "In our tests on over 100 crystals, our DFT code's and VASP's mean charges of an element differed by 0.01 e in the median, and by about 0.3 e at most, in perchlorates, where our DFT code's match a calculation with all the electrons."}, "notes": ["Sites are numbered by element in the order of the structure's list, and are given only where an element's atoms differ by 0.05 e or more.", "A Bader charge is not an oxidation state: in a salt it's usually smaller, and in an alloy it also counts how the atoms share the space.", "Our own script averages the atoms' charges, and gives any maximum of the density on a bond between two like atoms of a non-metal or metalloid to those atoms.", "Electrons between the atoms, as in an electride, count as an atom's unless the density has a maximum there."], "structure": {"cell": {"a": 3.828, "b": 13.15, "c": 13.149}, "sites": [["Ba", "4c", 0, 0.1159, 0.25], ["Cu", "4c", 0, 0.841, 0.25], ["Mg", "8f", 0, 0.3742, 0.0512], ["S", "4a", 0, 0, 0], ["S", "4c", 0, 0.4308, 0.25], ["S", "8f", 0, 0.2565, 0.6077]], "relaxed_in": "r²SCAN", "starting_structure": "a calculated one from the Alexandria database"}, "values": {"mean_charges_e": {"Ba": 1.46, "Cu": 0.57, "Mg": 1.71, "S": -1.36}, "charges_of_unlike_sites_e": {"S1": -1.61, "S2": -1.19, "S3": -1.33}, "mean_basin_volumes_Å3": {"Ba": 25.0, "Cu": 12.0, "Mg": 6.0, "S": 29.1}}, "ground_state": {"method": "r²SCAN", "program": "our DFT code", "energy_above_hull_meV_per_atom": 103, "magnetic_order": "none"}, "run_times": {"this_property": ["Our DFT code, r²SCAN single point with Bader charges (16 atoms, 324 k-points): 19 s on 16 vCPUs (AMD EPYC)."]}}